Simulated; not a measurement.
{"formula": "Mn4InGaC2", "space_group": "P-6m2", "property": "magnetocrystalline anisotropy and orbital moments", "method": {"name": "r²SCAN with spin–orbit coupling, in the projected form, by second variation, summed by tetrahedra", "program": "dft", "known_error": "On 20 ferromagnetic metals in our tests, given their measured structures and orders, it had the measured easy direction for 16 and the anisotropy constant within a factor of two for 10, but another order can reverse its sign. r²SCAN has no unique form for spins that can tilt. On 60 random magnets with small cells, in the DFT code but with smearing, older PAW data and coarser k-meshes, the spin–orbit part in its multicollinear form, which we trust less, differed from the projected form's by a median of 21%, and had the other sign for 6. In the projected form, second variation came within 10% of self-consistent runs for 56 of the 58 of those that had both."}, "notes": ["The anisotropy is for 0 K, and includes the dipolar energy. We haven't tested the orbital moments against measurements.", "The remaining notes are on the crystal's structure and ground state.", "r²SCAN can give a metal moments that are too large, or that the real one lacks, and can choose the wrong order."], "values": {"anisotropy_constant_MJ_per_m3": 0.64, "anisotropy_energy_meV_per_magnetic_atom": 0.097, "easy_axis": "c", "direction_is_clear_of_the_k_point_error": true, "orbital_moments_μB": {"spins along c": {"Mn1": 0.025, "Mn2": 0.027}, "spins along a": {"Mn1": 0.024, "Mn2": 0.03}}}, "structure": {"cell": {"a": 2.962, "c": 12.745}, "sites": [["Mn", "2g", 0, 0, 0.3403], ["Mn", "2h", "1/3", "2/3", 0.1799], ["In", "1a", 0, 0, 0], ["Ga", "1d", "1/3", "2/3", 0.5], ["C", "2i", "2/3", "1/3", 0.2586]], "relaxed_in": "r²SCAN", "starting_structure": "a calculated one from the Open Quantum Materials Database"}, "ground_state": {"method": "r²SCAN", "program": "dft", "energy_above_hull_meV_per_atom": null, "magnetic_order": "antiferromagnetic"}, "notes_on_the_results": {"notes": ["In the calculated order, spins are parallel out to 3.98 Å, and opposed in all of the Mn1–Mn1 pairs at 4.07 Å and in all of the Mn2–Mn2 pairs at 4.59 Å. An element's sites are numbered as they come in the structure. The real crystal's pattern can be another.", "Spin–orbit coupling is added to the collinear state by second variation. In r²SCAN the spin moments within atomic spheres are Mn1 ±2.47, Mn2 ±2.39, C ±0.29 μB.", "The easy axis is c. Spins at right angles to it, along a, cost 0.097 meV per magnetic atom more, so K = 0.64 MJ/m³, to within about 0.02 from the k-points and how they are summed.", "In meV per magnetic atom, the energy along a less that along c is made of +0.215 from spin–orbit coupling in second variation with smearing, −0.007 from removing the smearing and −0.111 from the dipolar fields between the atoms (without a sample's shape). Half the change in each element's spin–orbit energy is Mn +0.178, In +0.026, Ga +0.007, C +0.000. That splits what two elements cause together equally between them, and would add up to the first part if second order were exact.", "Orbital moments are means over a site's atoms, projected on orthogonalised (Löwdin) atomic orbitals, in second variation, and positive where parallel to the atom's spin.", "The dipolar part is summed over the spin density of the run without spin–orbit coupling. It leaves out each atom's field on itself, taking an atom to be all the points that lie nearest to it. With touching spheres as the atoms, it would be −0.107 meV per magnetic atom, in place of −0.111.", "In its projected form, r²SCAN sees the spin density only along the direction that is being tested, so a tilt of the spins away from that direction has no exchange field.", "The finest k-mesh has 13,689 points. The directions' energies are summed on it by tetrahedra, which have no smearing but converge more slowly with the k-mesh. The density, the spin and orbital moments and the elements' shares have a Gaussian smearing of 0.1 eV. The PAW data and the cutoff, of 528 eV, are the defaults of the DFT code.", "The remaining notes are on the crystal's structure and ground state.", "The energy above the hull isn't given."]}, "run_times": {"this_property": ["r²SCAN single point (8 atoms, 507 k-points, spin-polarised): 24 s on 4 vCPUs (Intel Xeon).", "NumPy and SciPy, dipolar sum over the spin density: 5 s on 4 vCPUs (Intel Xeon).", "r²SCAN single point with force-theorem magnetic anisotropy, continued from the converged state, 2 runs (8 atoms, 507 k-points, spin-polarised): 3.9 min (4,056-point k-mesh for the non-self-consistent bands) and 10 min (13,689-point k-mesh for the non-self-consistent bands) on 4 vCPUs (Intel Xeon).", "Together these used 58 vCPU-minutes."]}}